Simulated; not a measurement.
{"formula": "CsMnCl3·2H2O", "space_group": "Pcca", "property": "relaxed structure and formation energy", "method": {"name": "r²SCAN+U (U = 1.7 eV on Mn)", "program": "dft", "known_error": "On oxides and halides with a U in our tests, it missed measured formation enthalpies by 0.03 eV per atom and volumes by 1% on average. Its competing phases and elements may have used any of our builds. Put on one zero, their energies agreed within 0.13 meV per atom in nine of ten, but about one magnetic run in fifty ended in another state."}, "notes": ["The hull is built from a list of measured and predicted phases of these elements, in the same method. Most of those were relaxed by a learned potential and then loosely by DFT, which in a few left the potential's cell as it was.", "The energies of the metals with a U, and of O₂, F₂ and Cl₂, each have a shift that is fitted to measured formation enthalpies.", "The formation energy leaves out zero-point energy, which matters with so much hydrogen.", "A label such as H1 counts that element's sites, in the structure's order.", "The formation energy is relative to bcc Cs, Mn's fitted energy, O₂'s fitted energy, H₂ molecules and Cl₂'s fitted energy.", "Our list of phases has no other structure of this formula, so none was compared.", "In our tests on five chlorides and bromides, the gap in r²SCAN with a U was up to 1.5 eV too narrow.", "r²SCAN+U can choose the wrong magnetic order, or give one to a crystal that really has none."], "structure": {"cell": {"a": 9.053, "b": 7.314, "c": 11.481}, "sites": [["Cs", "4d", 0.25, 0, 0.1482], ["Mn", "4c", 0, 0.4711, 0.25], ["O", "8f", 0.0705, 0.312, 0.87], ["H", "8f", 0.0227, 0.3069, 0.9462], ["H", "8f", 0.1766, 0.3016, 0.8847], ["Cl", "4e", 0.25, 0.5, 0.1499], ["Cl", "8f", 0.0896, 0.2268, 0.3915]], "relaxed_in": "r²SCAN+U (U = 1.7 eV on Mn)", "before_relaxation": {"source": "a measured one from the Crystallography Open Database", "space_group": "Pcca", "cell": {"a": 9.031, "b": 7.264, "c": 11.431}, "sites": [["Cs", "4d", 0.25, 0, 0.1458], ["Mn", "4c", 0, 0.4669, 0.25], ["O", "8f", 0.0707, 0.3181, 0.8712], ["H", "8f", 0.0313, 0.2971, 0.9375], ["H", "8f", 0.1614, 0.2867, 0.8725], ["Cl", "4e", 0.25, 0.5, 0.15], ["Cl", "8f", 0.0891, 0.222, 0.3902]]}}, "values": {"formation_energy_eV_per_atom": -1.493, "energy_above_hull_meV_per_atom": 0, "band_gap_eV": 4.77, "gap_is_direct": false, "least_direct_gap_eV": 4.78, "density_g_per_cm3": 2.89, "volume_Å3_per_atom": 17.28, "magnetic_order": "antiferromagnetic", "kind_of_order_is_decided_in_this_method": true, "net_moment_μB_per_formula_unit": 0.0, "dimensions_of_bonding": 3, "is_polar": false, "nearest_neighbours_Å": {"O–H": 0.98, "H–Cl": 2.19, "Mn–O": 2.2, "Mn–Cl": 2.55, "Cs–Cl": 3.52}, "neighbours": {"Cs": "8 Cl at 3.52 to 3.68 Å and 4 O (2 at 3.70 and 2 at 3.78 Å) [2 more O at 4.25 Å]", "Mn": "2 O at 2.20 Å (87° apart) and 4 Cl at 2.55 Å [MnO₂Cl₄ octahedron, angles 85 to 94°]", "O": "2 H at 0.98 Å (106° apart), 1 Mn at 2.20 Å and 2 Cs at 3.70 and 3.78 Å", "H1 and H2": "1 O at 0.98 Å, facing 1 Cl at 2.19 to 2.20 Å (O–H···Cl 167°)", "Cl1": "2 Mn at 2.55 Å (126° apart) and 2 Cs at 3.66 Å", "Cl2": "2 H at 2.19 and 2.20 Å (bonded to other atoms), 1 Mn at 2.55 Å and 3 Cs (1 at 3.52, 1 at 3.56 and 1 at 3.68 Å)"}, "lowest_mixture_of_other_formulas": [{"formula": "H2O", "space_group": "Cmc2_1", "share_of_atoms": 0.545, "formation_energy_eV_per_atom": -1.094, "structure_is_from": "the Materials Project"}, {"formula": "CsMnCl3", "space_group": "R-3m", "share_of_atoms": 0.455, "formation_energy_eV_per_atom": -1.964, "structure_is_from": "the Materials Project"}], "energy_above_that_mixture_meV_per_atom": -3}, "measured": ["Measured at an unlisted temperature: a = 9.031 Å, b = 7.264 Å and c = 11.431 Å (Massa et al., Acta Crystallographica E, 2007; COD 2212398). The relaxed volume is 1.4% larger. In the measured cell, the relaxed fractional coordinates put every atom but H within 0.05 Å of its measured place, and every H within 0.23 Å. A measured place of H is often rough, above all where it was found with X-rays, which hardly see H and put it too near the atom that it is bonded to.", "Measured: density 2.84 g/cm³ (293 K, flotation).", "Measured: volume 17.04 Å³/atom (293 K, diffraction)."], "notes_on_the_results": {"notes": ["DFT reaches this structure both by itself and after a learned potential has taken the relaxation's first steps. No distortion of lower symmetry was looked for, except any that an order of spins or orbitals brings, so the crystal may be unstable against one.", "Through its 2 O and 4 Cl, Mn shares corners with 2 Mn (Mn–Cl–Mn 126°). That count leaves out Cs.", "The relaxed crystal is itself among the listed phases, one from the Materials Project, and the Materials Project or the COD lists a sample in its space group.", "Occupations of the d shells' natural orbitals, out of 1 for each spin, with U = 1.7 eV on Mn: Mn, majority 1.00 × 3, 0.99 × 2 and minority 0.09 × 2, 0.02 × 3.", "The band gap is indirect, from the zone-boundary point k = (0, 0, 0.5) to Γ. At their nearest, the two edges' k-points lie 0.27 Å⁻¹ apart. The least direct gap lies at Γ. Here k is in the reciprocal axes of the conventional cell."]}, "run_times": {"relaxation_and_ground_state": ["The learned potential PET-OMat, first guess at the structure, which DFT may not use (44 atoms): 10 s on 4 vCPUs (Intel Xeon).", "r²SCAN+U single point, 24 runs (spin-polarised): from 13 s (44 atoms, 16 k-points, light settings) to 52 s (44 atoms, 60 k-points) on 16 vCPUs, summing to 9.3 min.", "r²SCAN+U relaxation, 2 runs (44 atoms, spin-polarised): 32 s (12 k-points, 6 steps) and 47 s (18 k-points, 7 steps) on 16 vCPUs (AMD EPYC).", "r²SCAN+U single point with band energies, 2 runs (44 atoms, 60 k-points, spin-polarised): 65 s (bands at 16 k-points) and 2.1 min (bands at 44 k-points) on 16 vCPUs (AMD EPYC).", "Together these used 3.7 vCPU-hours."]}}